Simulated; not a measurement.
{"formula": "La3YBi2", "space_group": "P-4m2", "property": "a calculation that gave no result", "of": {"calculation": "magnetocrystalline anisotropy", "settings": {"functional": "r2SCAN", "self-consistent": false}}, "method": {"name": "magnetocrystalline anisotropy, for the crystal as relaxed in r²SCAN+rVV10", "program": "dft"}, "caution": "The crystal's structure or ground state is in some doubt; see the notes after the results.", "structure": {"cell": {"a": 4.69, "c": 9.154}, "sites": [["La", "1a", 0, 0, 0], ["La", "2g", 0, 0.5, 0.357], ["Y", "1b", 0.5, 0.5, 0], ["Bi", "2g", 0, 0.5, 0.7293]], "relaxed_in": "r²SCAN+rVV10", "starting_structure": "a calculated one from the Alexandria database"}, "ground_state": {"method": "r²SCAN+rVV10", "program": "dft", "energy_above_hull_meV_per_atom": 44, "magnetic_order": "ferrimagnetic", "kind_of_order_is_decided_in_this_method": false}, "notes_on_the_results": {"notes": ["The anisotropy is not settled, since the spins' response to spin–orbit coupling could not be solved.", "The remaining notes are on the crystal's structure and ground state.", "The magnetic order is undecided, since the lowest states are too close to rank with confidence. DFT often gives a metal weak moments that the real one lacks, so this one's may not be real."]}, "run_times": {"this_calculation": ["r²SCAN single point with force-theorem magnetic anisotropy, stopped by an error, 2 runs (6 atoms, 216 k-points, spin-polarised): 83 s to 1.7 min each on 16 vCPUs (AMD EPYC)."]}}